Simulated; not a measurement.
{"film": "fluorosilicate glass (SiOF) with 7% F", "guest": "Ca", "method": "Plane-wave PAW DFT in our DFT code, at Γ, in fixed periodic cells with one added atom of the guest. Many starts were proposed by a learned potential, and r²SCAN found every structure here, with a cutoff of 330 eV, coarse grids and a held total spin. Energies are single points at those structures, with a free spin and the program's search for lower electronic states, in r²SCAN, r²SCAN+rVV10 and PBEsol at 570 eV, and in HSE06 and DD-PBE0 at 510 eV. (The cutoffs are smooth, and the program's warnings quote their upper ends, 10% higher.) Another method may prefer another site, spin or path than r²SCAN's. DD-PBE0 is PBE0 with 1/ε∞ of exact exchange, here 0.48. A full shell with a wide gap was tested for a magnetic state only in r²SCAN. There is no spin–orbit coupling, and no thermal or zero-point term. A cell's highest filled and lowest empty Kohn–Sham levels are given where they lie at the guest, shifted for its images, which can put them outside the gap.", "cells": "The film is modelled by 5 periodic cells, with no surface, which were chosen from 12 for a low energy and a wide gap. Each was built from chosen groups, with no dangling bond, by Wooten, Winer and Weaire's bond switching on our own rough springs, at a chosen 2.1 g/cm³, so its chemistry is assumed, and a deposited film has more defects. The learned potential PET-MAD-S 1.6 then relaxed each, with or without a brief anneal, and kept whichever of 50 or more local disturbances lowered it, and r²SCAN+rVV10 relaxed it to zero stress. This record uses 3 of them.", "check_against_measurements": "We found no measured energy of solution or charge level to check these against. Ten ions' bonds in silica, two silicate glasses and As₂Se₃ were a mean of 3.7% from those in X-ray absorption, and mostly too long, which missed our mark of 3%. The measured ions have compensating charges nearby, which these lack, and six are in a glass of another composition.", "known_errors": "Cells scatter by a median 0.14 eV, and in 10 trials another seed's first search moved the stablest energy by a mean of 0.15 eV (each about 6% of a typical one), and at worst by 0.65 eV. In cells four times as large, 9 energies at charge +1 moved by a mean of 0.02 eV (about 1%), 16 at +2 by 0.10 eV (2%), and 10 at higher charges by 0.25 eV (5%), and at worst by 0.53 eV. About a tenth of charged sites have a potential that is centred away from the guest, and can be further off. VASP's r²SCAN, at the same structures, differed from 21 energies of solution by a mean of 0.04 eV (1.5%). A search twice as hard found a site over 0.1 eV lower for 16 of 81 charges, and ended that much higher for 3. Real films have rarer and deeper sites, and other defects, than a few small cells do, and their density may differ.", "film_alone": {"atoms_in_a_cell": {"Si": 36, "F": 8, "O": 68}, "density_g_per_cm3": 2.2, "r²SCAN_permittivity_at_Γ_as_a_median_of_three_cells": {"static": 3.58, "optical": 2.07}, "gap_at_Γ_eV": {"r²SCAN": 6.57, "r²SCAN+rVV10": 6.45, "PBEsol": 5.86, "HSE06": 7.68, "DD-PBE0": 10.86}}, "definitions": "An energy of solution is that of moving one atom from its own crystal (fcc Ca, relaxed in each semilocal method on a dense mesh), or from the vacuum, to the lowest site found in a cell. Any electrons go to or from the middle of that method's gap. A real contact sets another Fermi level, and each eV higher adds the charge × 1 eV, so a negative energy needn't mean that the metal dissolves. A charge is the whole cell's, and needn't be the guest's oxidation state. Its images are corrected by Kumagai and Oba's scheme. Charges from 0 to +2 were tried. A learned potential relaxed over 100 starts in a cell, in its voids and its bonds, and at each charge r²SCAN relaxed the lowest few and some others. The guest replaces no atom, so a slow reaction with the film could end lower. A charge has values only if r²SCAN leaves no loose electron, hole or spin in the film in at least half of the cells, though the film's own bonds may take up or give a pair of electrons. A level under 0 or over the gap lies in a band. Two of the film's atoms count as bonded up to 0.33 Å over their covalent radii's sum, unless both are Si, Ge, B or P and they share two or more N, O or C neighbours. A bond is listed as broken or made only if their distance also changes by over 0.5 Å, and a metal's contacts with metals, Si or Ge aren't listed.", "stablest_charge_at_mid-gap": {"r²SCAN": "+2", "r²SCAN+rVV10": "+2", "PBEsol": "+2", "HSE06": "+2", "DD-PBE0": "+2"}, "its_mean_energy_of_solution_eV": {"from_its_crystal": {"r²SCAN": -1.95, "r²SCAN+rVV10": -2.19, "PBEsol": -1.76}, "from_the_free_atom": {"r²SCAN": -4.06, "r²SCAN+rVV10": -4.42, "PBEsol": -3.87, "HSE06": -4.13, "DD-PBE0": -4.99}}, "mean_charge_levels_over_the_valence_edge_eV": {"r²SCAN": {"+2/0": 4.01}, "r²SCAN+rVV10": {"+2/0": 3.98}, "PBEsol": {"+2/0": 3.52}, "HSE06": {"+2/0": 4.92}, "DD-PBE0": {"+2/0": 7.03}}, "methods_agree_on": {"the_stablest_charge": true, "the_sign_from_its_crystal": true, "the_sign_from_the_free_atom": true}, "by_charge": {"0": {"mean_from_its_crystal_eV": {"r²SCAN+rVV10": -0.68, "PBEsol": -0.58}, "mean_from_the_free_atom_eV": {"r²SCAN": -2.6, "r²SCAN+rVV10": -2.91, "PBEsol": -2.69, "HSE06": -1.99, "DD-PBE0": -1.79}, "r²SCAN_lowest_sites": {"cell 1": {"from_its_crystal_eV": -0.61, "film's_bonds_changed": {"broken": {"Si–F": 1}, "made": {"Si–F": 1}}, "neighbours_Å": "F 2.14, O 2.33, F 2.38, F 2.41, O 2.42, O 2.49, O 2.83", "guest's_Bader_charge_e": 1.7, "cell's_moment_μB": 0, "highest_filled_level": {"over_the_film's_valence_edge_eV": 2.75, "share_on_the_guest": 0.01}, "atoms_within_3.6_Å_of_the_guest_xyz": "F 0.82 0.83 1.79; O -2.03 0.35 -1.11; F 1.57 1.66 -0.66; F 1.70 -1.68 0.30; O -0.05 -0.72 -2.31; O -1.31 -2.02 -0.61; O -1.85 -1.23 1.76; Si -1.79 -1.14 -2.06; Si -1.77 -2.56 0.82; Si 2.86 2.10 0.23; Si -2.79 1.74 -1.46"}, "cell 2": {"from_its_crystal_eV": -0.37, "film's_bonds_changed": {"broken": {"Si–O": 1}}, "neighbours_Å": "O 2.08, O 2.33, O 2.37, O 2.47, F 2.60, O 2.98", "guest's_Bader_charge_e": 1.66, "cell's_moment_μB": 0, "highest_filled_level": {"over_the_film's_valence_edge_eV": 3.06, "share_on_the_guest": 0.01}, "atoms_within_3.6_Å_of_the_guest_xyz": "O 1.38 0.01 -1.56; O -1.09 -2.01 -0.41; O -2.35 0.08 -0.32; O 1.95 0.82 1.27; F 0.22 -1.05 2.37; O -1.48 2.42 -0.94; O 0.05 2.48 1.99; Si -2.58 -1.46 -1.20; Si -2.85 1.56 -0.69; O -1.84 -0.92 -2.65; Si 1.61 2.12 2.20; Si 2.86 0.28 -1.97; Si 3.43 0.13 0.90; Si -0.69 -3.49 0.05; F 0.89 -3.48 0.18"}, "cell 3": {"film's_bonds_changed": {"broken": {"Si–F": 1}, "made": {"Si–F": 1}}, "neighbours_Å": "F 2.18, O 2.37, O 2.38, O 2.38, O 2.41", "guest's_Bader_charge_e": 1.69, "cell's_moment_μB": 0, "highest_filled_level": {"over_the_film's_valence_edge_eV": 2.53, "share_on_the_guest": 0.01}, "atoms_within_3.6_Å_of_the_guest_xyz": "F 2.14 0.02 0.42; O -1.81 -1.52 -0.11; O 0.79 0.89 2.06; O -1.57 0.34 -1.76; O -0.01 -1.65 -1.76; Si -1.74 -1.44 -1.89; O 1.61 1.31 -2.30; Si 2.49 1.06 1.80; O 0.83 3.11 -0.59; F -2.65 2.03 -0.20; O -1.45 0.17 3.03; Si -2.73 1.47 -1.68; Si -0.21 1.21 3.31"}}}, "+1": {"mean_from_its_crystal_eV": {"r²SCAN": -0.74, "r²SCAN+rVV10": -0.98, "PBEsol": -0.57}, "mean_from_the_free_atom_eV": {"r²SCAN": -2.84, "r²SCAN+rVV10": -3.22, "PBEsol": -2.68, "HSE06": -2.47, "DD-PBE0": -2.8}, "r²SCAN_lowest_sites": {"cell 1": {"from_its_crystal_eV": -0.74, "charge_correction_in_that_eV": 0.52, "film's_bonds_changed": "none", "neighbours_Å": "F 2.42, F 2.43, O 2.61, O 2.85, O 2.98", "guest's_Bader_charge_e": 1.21, "cell's_moment_μB": 1.0, "guest's_Hirshfeld_moment_μB": 0.57, "highest_filled_level": {"over_the_film's_valence_edge_eV": 4.56, "share_on_the_guest": 0.5}, "atoms_within_3.6_Å_of_the_guest_xyz": "F 0.32 2.38 -0.31; F 0.85 0.03 -2.28; O -1.47 -1.52 -1.53; O -1.67 -0.01 2.30; O -0.04 -2.98 0.01; O -3.12 0.47 -1.16; Si -1.17 -3.09 -1.16; Si -2.77 -0.72 -2.16"}, "cell 2": {"from_its_crystal_eV": -0.65, "charge_correction_in_that_eV": 0.51, "film's_bonds_changed": "none", "neighbours_Å": "F 2.32, F 2.44, O 2.49, O 2.68, O 2.70, O 2.71", "guest's_Bader_charge_e": 1.24, "cell's_moment_μB": 1.0, "guest's_Hirshfeld_moment_μB": 0.48, "highest_filled_level": {"over_the_film's_valence_edge_eV": 4.83, "share_on_the_guest": 0.41}, "atoms_within_3.6_Å_of_the_guest_xyz": "F 1.71 0.82 1.33; F 1.88 -0.68 -1.39; O -1.07 -0.11 -2.25; O 0.33 1.96 -1.79; O -0.63 0.42 2.59; O -1.65 1.97 0.86; Si -1.09 1.52 -2.50; Si -1.58 1.74 2.47; Si 2.45 -0.09 2.46; O -2.29 2.16 -1.64; O 1.34 -1.05 3.14"}, "cell 3": {"from_its_crystal_eV": -0.82, "charge_correction_in_that_eV": 0.51, "film's_bonds_changed": "none", "neighbours_Å": "F 2.27, F 2.39, O 2.46, F 2.46, O 2.50, O 2.57, O 2.58, O 2.62", "guest's_Bader_charge_e": 1.7, "cell's_moment_μB": 1.0, "guest's_Hirshfeld_moment_μB": 0.01, "atoms_within_3.6_Å_of_the_guest_xyz": "F 1.79 -1.05 -0.91; F -1.38 1.88 0.52; O 1.45 1.92 -0.52; F 0.02 -2.13 1.23; O -0.01 -0.23 -2.49; O -0.30 -2.25 -1.19; O 1.32 1.12 1.91; O -2.28 -0.20 -1.27; Si 0.99 -1.64 -2.31; Si -1.61 -0.32 -2.75; Si 2.04 2.27 0.99; Si -0.31 -3.23 0.06"}}}, "+2": {"mean_from_its_crystal_eV": {"r²SCAN": -1.95, "r²SCAN+rVV10": -2.19, "PBEsol": -1.76}, "mean_from_the_free_atom_eV": {"r²SCAN": -4.06, "r²SCAN+rVV10": -4.42, "PBEsol": -3.87, "HSE06": -4.13, "DD-PBE0": -4.99}, "r²SCAN_lowest_sites": {"cell 1": {"from_its_crystal_eV": -1.98, "charge_correction_in_that_eV": 1.82, "film's_bonds_changed": "none", "neighbours_Å": "O 2.31, O 2.33, F 2.35, O 2.55, O 2.66", "guest's_Bader_charge_e": 1.74, "cell's_moment_μB": 0, "atoms_within_3.6_Å_of_the_guest_xyz": "O -1.90 1.31 -0.13; O 0.68 -2.23 0.01; F 0.77 0.31 2.21; O -1.31 -1.67 1.41; O -1.93 -0.65 -1.71; F 1.30 1.62 -2.23; O 2.60 -1.06 -1.22; Si -2.55 0.87 -1.59; Si -0.49 -3.01 0.90; Si 2.34 -2.27 -0.17"}, "cell 2": {"from_its_crystal_eV": -2.02, "charge_correction_in_that_eV": 1.82, "film's_bonds_changed": "none", "neighbours_Å": "F 2.32, O 2.33, O 2.36, O 2.38, F 2.69, O 2.87", "guest's_Bader_charge_e": 1.73, "cell's_moment_μB": 0, "atoms_within_3.6_Å_of_the_guest_xyz": "F 1.35 -1.54 -1.09; O 1.94 0.29 1.26; O -2.35 -0.11 -0.23; O -1.13 -1.79 1.10; F 0.01 0.20 2.69; O -1.48 1.25 -2.12; Si -2.68 -1.39 0.75; O 2.78 1.03 -1.04; Si 1.60 0.34 2.88; Si -2.92 0.76 -1.50; Si 3.33 0.55 0.39; Si 1.60 -1.66 -2.71"}, "cell 3": {"from_its_crystal_eV": -1.87, "charge_correction_in_that_eV": 1.89, "film's_bonds_changed": "none", "neighbours_Å": "F 2.26, F 2.37, F 2.38, O 2.39, O 2.40, O 2.52, O 2.65", "guest's_Bader_charge_e": 1.71, "cell's_moment_μB": 0, "atoms_within_3.6_Å_of_the_guest_xyz": "F -1.36 1.78 0.26; F -0.04 -2.33 0.40; F 1.86 -1.16 -0.93; O 1.37 0.97 1.70; O 1.48 1.75 -0.72; O 0.06 -0.47 -2.48; O -2.17 -0.63 -1.37; Si 2.12 2.10 0.77; Si 1.20 -1.64 -2.34; Si -1.54 -0.58 -2.87; Si -2.86 1.90 0.89; Si 1.61 0.19 3.16"}}}}, "doubts": ["Some of these results are doubtful; see the notes after them."], "notes_on_the_results": {"doubts": ["At charge +1 in cell 3, in r²SCAN, r²SCAN+rVV10, PBEsol and HSE06, an electron lies in the film, away from the guest.", "At charge +1 in cell 3, in DD-PBE0, much of the spin lies in the film, away from the guest."]}, "run_times": ["the guest's starting places, by geometry alone, 3 runs: 9 to 11 s each on 4 vCPUs (AMD EPYC).", "relaxations with a learned potential, and not DFT, 18 runs (113 atoms): 6 to 38 s each on one shared H100.", "relaxations at each charge, in r²SCAN at the searches' cutoff, in our DFT code, 3 runs (113 atoms): 1,201 to 2,178 s each on 8 vCPUs (AMD EPYC 9755, Intel Xeon).", "single points in r²SCAN, then r²SCAN+rVV10, then PBEsol, with the search for lower states, in our DFT code, 12 runs (112 to 113 atoms): 56 to 497 s each on 8 vCPUs (AMD EPYC, Intel Xeon).", "single points in HSE06, then DD-PBE0, with the search for lower states, in our DFT code, 3 runs (112 atoms): 13 to 17 s each on one H200.", "single points in HSE06, then DD-PBE0, with the search for lower states, in our DFT code, 6 runs (113 atoms): 15 to 26 s each on one H100.", "relaxations of the film with the guest taken out, in r²SCAN at the searches' cutoff, in our DFT code, 3 runs (112 atoms): 425 to 482 s each on 4 vCPUs (Intel Xeon).", "single points in r²SCAN, with the search for lower states, in our DFT code (112 atoms): 42 s on 8 vCPUs (AMD EPYC).", "single points in HSE06, then DD-PBE0, with the search for lower states, in our DFT code, 3 runs (113 atoms): 203 to 504 s each on 16 vCPUs (AMD EPYC, Intel Xeon).", "the free atom in r²SCAN, in our DFT code (1 atoms): 54 s on 8 vCPUs (AMD EPYC).", "the free atom in r²SCAN+rVV10, in our DFT code (1 atoms): 56 s on 8 vCPUs (AMD EPYC).", "the free atom in PBEsol, in our DFT code (1 atoms): 7 s on 8 vCPUs (AMD EPYC).", "the free atom in HSE06, in our DFT code (1 atoms): 33 s on 8 vCPUs (AMD EPYC).", "the free atom in DD-PBE0, in our DFT code (1 atoms): 63 s on 8 vCPUs (AMD EPYC).", "the guest's own crystal, relaxed in r²SCAN, in our DFT code (1 atoms): 35 s on 8 vCPUs (AMD EPYC).", "the guest's own crystal, relaxed in r²SCAN+rVV10, in our DFT code (1 atoms): 47 s on 8 vCPUs (AMD EPYC).", "the guest's own crystal, relaxed in PBEsol, in our DFT code (1 atoms): 14 s on 8 vCPUs (AMD EPYC)."]}